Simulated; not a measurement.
{"formula": "K2SeO4", "space_group": "Fddd", "property": "spin–orbit splittings at the band edges", "method": {"name": "r²SCAN with spin–orbit coupling", "program": "dft", "known_error": "In our tests on 11 semiconductors with no atom heavier than tellurium, r²SCAN's split-off energies were typically 5% under the measured ones (in Carrier and Wei, arXiv:cond-mat/0403409), while its gaps are usually too narrow, and its spin splittings have had only one test against measurement (Sakano et al., arXiv:1205.3005)."}, "notes": ["The bands, and so the gap, were made self-consistent with spin–orbit coupling, with no atom moved.", "The crystal has an inversion, which with time reversal keeps every level twofold, so no band's spins are split.", "Coordinates of k are in the reciprocal axes of the conventional cell.", "The remaining notes are on the crystal's structure and ground state.", "The gap in r²SCAN is typically 20 to 30% too narrow, by our tests."], "values": {"r²SCAN_gap_without_the_coupling_eV": 4.61, "r²SCAN_gap_with_the_coupling_eV": 4.61, "valence_top_at": "near k = (0.5, 0, 0)", "conduction_bottom_at": "Γ", "valence_spin_splitting_meV": 0, "valence_spin_splitting_coefficient_α_eV_Å": 0, "conduction_spin_splitting_meV": 0, "conduction_spin_splitting_coefficient_α_eV_Å": 0}, "structure": {"origin_choice": 2, "cell": {"a": 6.675, "b": 10.933, "c": 14.042}, "sites": [["K", "16f", 0.125, 0.4433, 0.125], ["Se", "8a", 0.125, 0.125, 0.125], ["O", "32h", 0.0178, 0.2859, 0.4412]], "relaxed_in": "r²SCAN", "starting_structure": "a guess, made by putting other elements into another crystal's structure, and relaxing or resizing it with learned potentials"}, "ground_state": {"method": "r²SCAN", "program": "dft", "energy_above_hull_meV_per_atom": 14, "magnetic_order": "none"}, "notes_on_the_results": {"notes": ["Without the coupling, neither edge is a threefold level that lies clear of the other bands, so no split-off energy is given.", "The remaining notes are on the crystal's structure and ground state.", "The crystal lies 14 meV per atom above another structure of this formula, a measured one (COD 2106358) in space group Pnma."]}, "run_times": {"this_property": ["r²SCAN+SOC single point with band energies (14 atoms, 45 k-points, with a search for the band edges over many further k-points): 17 s on 16 vCPUs (Intel Xeon)."]}}